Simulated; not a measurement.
{"formula": "Ho2Pd2In", "space_group": "P4/mbm", "property": "surface energy and work function", "of": {"face": "(1 0 0)", "terminations": ["In, with Pd at 0.98 Å beneath it as cut", "Pd, with Ho at 0.35 Å beneath it as cut"]}, "method": {"name": "r²SCAN on a slab", "program": "our DFT code", "known_error": "In our r²SCAN tests, work functions were 0.2 eV too low on average and up to 0.7 (37 faces of 16 crystals), and five elements' mean surface energies within 21% of measurement; compounds' are untested."}, "notes": ["The surface stress is rough: in our test on one face of a metal, it went from 0.8 to 1.9 N/m with the mesh and the thickness.", "The cut breaks 14.3 Ho–In (3.37 Å), 14.3 Ho–Pd (2.97 Å), 7.2 Pd–In (3.02 Å) and 3.6 Pd–Pd (2.78 Å) bonds per nm², for the two new faces together.", "The slab's two sides differ, so its energy and stress are their means, and any pair of numbers is in the order of the terminations.", "The slab is bare and stoichiometric. A learned potential (PET-OMat) chose its cut and starting positions, from which r²SCAN relaxed it, with its middle held. A reconstruction may have been missed, and no other thickness was tried.", "The remaining notes are on the crystal's structure and ground state.", "Ho is calculated as trivalent, with its 4f electrons held in the core, so their moment and levels are left out. Its PAW file is pslibrary's, regenerated with an added f projector that was set by agreement with VASP."], "caution": "The crystal's structure or ground state is in some doubt; see the notes after the results.", "structure": {"cell": {"a": 7.675, "c": 3.642}, "sites": [["Ho", "4g", 0.1736, 0.6736, 0], ["Pd", "4h", 0.372, 0.872, 0.5], ["In", "2b", 0, 0, 0.5]], "relaxed_in": "r²SCAN", "starting_structure": "a calculated one from the Materials Project", "slab": {"atoms": 20, "thickness_A": 15.4, "surface_cell": {"a": 3.64, "b": 7.68, "gamma": 90.0}}}, "values": {"mean_surface_energy_J_per_m2": 1.35, "work_function_eV": [4.15, 3.73], "mean_tensile_surface_stress_averaged_over_directions_N_per_m": 0.7, "outer_atoms_move_out_from_slab_middle_A": [{"In": -0.23}, {"Pd": -0.01}]}, "ground_state": {"method": "r²SCAN", "program": "our DFT code", "energy_above_hull_meV_per_atom": 0, "magnetic_order_without_4f_moments": "none"}, "notes_on_the_results": {"notes": ["Another cut of this face gives 1.35 J/m².", "The remaining notes are on the crystal's structure and ground state.", "Learned potentials relaxed some other structures of this formula and put them higher, and DFT didn't calculate them, so one may still be lower."]}, "run_times": {"this_property": ["The learned potential PET-OMat, first guess at the structure, which DFT may not use (10 atoms): 7 s on 4 vCPUs (Intel Xeon).", "The learned potential PET-OMat, screening and relaxations of candidate slabs, 3 runs (at most 112 atoms): from 27 s (1 face) to 4.1 min (10 faces) on 16 vCPUs (AMD EPYC), summing to 5.2 min.", "Our DFT code, r²SCAN relaxation in a fixed cell, 5 runs (cell with vacuum): from 59 s (20 atoms, 50 k-points, 4 steps) to 6.1 min (60 atoms, 20 k-points, 5 steps) on 16 vCPUs, summing to 12 min.", "Our DFT code, r²SCAN relaxation in a fixed cell (40 atoms, 30 k-points, cell with vacuum, 4 steps): 6 s on one H100 GPU.", "Our DFT code, r²SCAN single point, 2 runs: 75 s (10 atoms, 1,200 k-points) and 4.1 min (40 atoms, 48 k-points, cell with vacuum) on 4 vCPUs (AMD EPYC).", "Our DFT code, r²SCAN single point, 7 runs: from 27 s (10 atoms, 1,080 k-points) to 7.4 min (60 atoms, 45 k-points, cell with vacuum) on 16 vCPUs (Intel Xeon), summing to 15 min.", "Our DFT code, r²SCAN single point, 2 runs: 4 s (20 atoms, 540 k-points) and 6 s (40 atoms, 60 k-points, cell with vacuum) on one H100 GPU.", "Together these used 8.9 vCPU-hours and 15 s of an H100.", "These runs were for 6 cuts of its faces together."]}}